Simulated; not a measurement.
{"formula": "Ag3NbSe2S2", "space_group": "Cmm2", "property": "Seebeck coefficient against doping and temperature", "of": {"carriers": "electrons"}, "method": {"name": "Boltzmann equation at a constant relaxation time, on r²SCAN's bands with spin–orbit coupling and without rVV10", "program": "The DFT code and BoltzTraP2 26.3.1", "known_error": "In our only tests with gaps over 1 eV in r²SCAN, on three oxides and TiCoSb, whose gaps reach 2.2 eV, it fell short of all 14 measured coefficients, typically by a third."}, "notes": ["BoltzTraP2 interpolated the bands from 205 k-points that symmetry leaves distinct, and misses further points near the edges by about 1 meV.", "Each mass is that of one parabolic band with as many electrons and the same conductivity or Seebeck coefficient.", "The values without an axis are for grains of all orientations side by side.", "While one sign of carrier conducts, the coefficient depends on how the relaxation time changes with energy, and not on its length. The second set of values has scattering in proportion to the density of states, which in doped crystals missed measurements by more, nearly always falling short, and sometimes had the wrong sign.", "The highest power factor is sought among the dopings of 10¹⁷ to 10²¹ per cm³ that give the coefficient the carriers' own sign, and leave the Fermi level within 0.5 eV of the gap.", "Doping only moves the Fermi level in the static crystal's bands, which is crude at 10²¹ per cm³. Phonon drag and polarons are left out, and whether the crystal can be so doped or so heated isn't calculated.", "The remaining notes are on the crystal's structure and ground state.", "r²SCAN+rVV10 puts Cu's and Ag's filled d levels too high, so such a compound's gap is typically 0.6 to 1.1 eV too narrow, and can close."], "caution": "Some of these results are doubtful; see the notes after them.", "structure": {"cell": {"a": 8.347, "b": 8.773, "c": 6.051}, "sites": [["Ag", "2a", 0, 0, 0], ["Ag", "4c", 0.25, 0.25, 0.4981], ["Nb", "2a", 0, 0, 0.4995], ["Se", "4d", 0.2452, 0, 0.7348], ["S", "4e", 0, 0.2163, 0.2748]], "relaxed_in": "r²SCAN+rVV10", "starting_structure": "a calculated one from the Open Quantum Materials Database"}, "values": {"net_doping_per_cm3": [1e+18, 1e+19, 1e+20, 1e+21], "seebeck_coefficient_microvolt_per_K": {"300 K": [-626, -428, -237, -78], "600 K": [-707, -508, -311, -122], "900 K": [-747, -549, -351, -156]}, "seebeck_coefficient_with_scattering_by_density_of_states_microvolt_per_K": {"300 K": [-546, -350, -173, -37], "600 K": [-648, -450, -256, -75], "900 K": [-702, -505, -307, -116]}, "seebeck_coefficient_by_axis_microvolt_per_K": {"a": {"300 K": [-622, -424, -234, -77], "600 K": [-705, -507, -310, -121], "900 K": [-746, -548, -350, -155]}, "b": {"300 K": [-622, -424, -234, -78], "600 K": [-706, -508, -311, -123], "900 K": [-748, -550, -352, -157]}, "c": {"300 K": [-634, -437, -243, -79], "600 K": [-710, -511, -314, -122], "900 K": [-748, -550, -352, -155]}}, "conductivity_over_relaxation_time_1e18_per_ohm_m_s": {"300 K": [0.019, 0.19, 1.9, 16], "600 K": [0.015, 0.15, 1.5, 12], "900 K": [0.01, 0.1, 1.0, 8.3]}, "conductivity_over_relaxation_time_by_axis_1e18_per_ohm_m_s": {"a": {"300 K": [0.021, 0.21, 2.1, 18], "600 K": [0.016, 0.16, 1.6, 13], "900 K": [0.011, 0.11, 1.1, 8.9]}, "b": {"300 K": [0.019, 0.19, 1.8, 16], "600 K": [0.014, 0.14, 1.4, 12], "900 K": [0.0098, 0.098, 0.96, 8.0]}, "c": {"300 K": [0.018, 0.18, 1.8, 16], "600 K": [0.014, 0.14, 1.4, 12], "900 K": [0.0099, 0.099, 0.97, 8.1]}}, "undoped_seebeck_coefficient_microvolt_per_K": {"900 K": 495}, "undoped_seebeck_coefficient_with_scattering_by_density_of_states_microvolt_per_K": {"900 K": 697}, "undoped_seebeck_coefficient_by_axis_microvolt_per_K": {"a": {"900 K": 453}, "b": {"900 K": 551}, "c": {"900 K": 477}}, "undoped_conductivity_over_relaxation_time_1e18_per_ohm_m_s": {"900 K": 0.00041}, "undoped_conductivity_over_relaxation_time_by_axis_1e18_per_ohm_m_s": {"a": {"900 K": 0.00041}, "b": {"900 K": 0.00043}, "c": {"900 K": 0.00038}}, "undoped_carriers_of_each_sign_per_cm3": {"900 K": 1.1e+16}, "fermi_level_above_the_conduction_band_bottom_eV": {"300 K": [-0.12, -0.06, 0.01, 0.12], "600 K": [-0.3, -0.18, -0.06, 0.09], "900 K": [-0.52, -0.34, -0.16, 0.04]}, "conductivity_mass_in_electron_masses": {"300 K": [1.5, 1.5, 1.5, 1.7], "600 K": [1.9, 1.9, 1.9, 2.3], "900 K": [2.8, 2.8, 2.8, 3.4]}, "seebeck_mass_in_electron_masses": {"300 K": [2.8, 2.8, 2.8, 2.7], "600 K": [2.6, 2.6, 2.6, 2.3], "900 K": [2.4, 2.4, 2.4, 2.1]}, "highest_power_factor_over_relaxation_time_1e10_W_per_m_K2_s": {"300 K": 13, "600 K": 21, "900 K": 21}, "doping_at_that_power_factor_per_cm3": {"300 K": 3e+20, "600 K": 5e+20, "900 K": 6e+20}, "seebeck_coefficient_at_that_power_factor_microvolt_per_K": {"300 K": -148, "600 K": -180, "900 K": -194}, "gap_of_these_bands_eV": 1.65}, "ground_state": {"method": "r²SCAN+rVV10", "program": "dft", "energy_above_hull_meV_per_atom": 60, "magnetic_order": "none"}, "notes_on_the_results": {"notes": ["The bands have a gap of 1.65 eV, against a gap of 1.66 eV without spin–orbit coupling.", "Within 0.3 eV of their bottom, the conduction bands have minima at the zone-boundary point k = (0, 0, 0.5) (one valley), at the zone-boundary point k = (0.5, 0.5, 0) (2 valleys, 0.02 eV higher) and at a point near k = (0, 1, 0.2) (2 valleys, in one spin–orbit branch, 0.27 eV higher). Here k is in the reciprocal axes of the conventional cell. Valleys with a barrier of under 15 meV between them count as one. Where the coupling parts the spins, a valley that is named for a point may lie beside it.", "The undoped values hang on the gap, and the coefficient above all on the assumption that electrons and holes have the same relaxation time. At 900 K they hold only for a perfect crystal, since a real one's defects can outnumber so few carriers. At 900 K the coefficient can be tens of μV/K off, since the sums count no state over 18 kT from the Fermi level. At 300 and 600 K the gap is too wide for the sums to give them."]}, "run_times": {"this_property": ["r²SCAN single point, 2 runs (8 atoms): 8 s (48 k-points) and 15 s (180 k-points) on 4 vCPUs (AMD EPYC).", "r²SCAN single point with band energies, 3 runs (8 atoms, 48 k-points): from 15 s (bands at 7 k-points) to 20 s (bands at 70 k-points) on 4 vCPUs (AMD EPYC), summing to 52 s.", "r²SCAN+SOC single point with band energies, 3 runs (8 atoms, 48 k-points): from 18 s (bands at 39 k-points) to 48 s (bands at 169 k-points) on 16 vCPUs (AMD EPYC), summing to 94 s.", "BoltzTraP2, band interpolation and Boltzmann transport (8 atoms, 18 bands, 205 irreducible k-points): 5 s on 4 vCPUs (AMD EPYC).", "BoltzTraP2, band interpolation and search for valleys (8 atoms, 18 bands, 205 irreducible k-points): 3 s on 4 vCPUs (AMD EPYC).", "Together these used 31 vCPU-minutes."]}}